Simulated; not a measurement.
{"formula": "C18H8N2", "space_group": "P2_1/c", "property": "relaxed structure and formation energy", "method": {"name": "r²SCAN+rVV10", "program": "dft", "known_error": "On molecular and organic crystals with hydrogen in our tests, none with a Hubbard U, it put 14 formation energies 0.1 eV per atom below their measured enthalpies, and made volumes 5% too small, on average. Its competing phases and elements may have used any of our builds. Put on one zero, their energies agreed within 0.13 meV per atom in nine of ten, but about one magnetic run in fifty ended in another state."}, "notes": ["The hull is built from a list of measured and predicted phases of these elements, in the same method. Most of those were relaxed by a learned potential and then loosely by DFT, which in a few left the potential's cell as it was.", "The formation energy leaves out zero-point energy, which matters with so much hydrogen.", "The cohesive energy is relative to free atoms, and not to free molecules.", "An organic compound can lie far above the hull and still keep, since its bonds change only over high barriers.", "The groups are judged by their atoms' distances, and leave out bonds to metals.", "A label such as C1 counts that element's sites, in the structure's order.", "The formation energy is relative to graphite, H₂ molecules and N₂ molecules.", "Our list of phases has no other structure of this formula, so none was compared.", "In a crystal of molecules, the gap in r²SCAN+rVV10 was typically 35 to 45% narrower than by G₀W₀ in our tests."], "structure": {"cell": {"a": 3.708, "b": 17.658, "c": 9.701, "beta": 101.58}, "sites": [["C", "4e", 0.0044, 0.0985, 0.1278], ["C", "4e", 0.0685, 0.7496, 0.3308], ["C", "4e", 0.0905, 0.0165, 0.5582], ["C", "4e", 0.1742, 0.1352, 0.2497], ["C", "4e", 0.2148, 0.6412, 0.4792], ["C", "4e", 0.2504, 0.7192, 0.4574], ["C", "4e", 0.2596, 0.0463, 0.6669], ["C", "4e", 0.3989, 0.607, 0.6046], ["C", "4e", 0.4382, 0.0778, 0.7861], ["H", "4e", 0.0402, 0.0382, 0.1155], ["H", "4e", 0.0931, 0.6904, 0.8101], ["H", "4e", 0.3472, 0.1036, 0.3339], ["H", "4e", 0.4223, 0.7534, 0.5376], ["N", "4e", 0.1406, 0.2093, 0.2717]], "relaxed_in": "r²SCAN+rVV10", "before_relaxation": {"source": "a measured one from the Crystallography Open Database", "space_group": "P2_1/c", "cell": {"a": 3.769, "b": 18.064, "c": 9.757, "beta": 102.49}, "sites": [["C", "4e", 0.0083, 0.0986, 0.1285], ["C", "4e", 0.0578, 0.7461, 0.3298], ["C", "4e", 0.0931, 0.0168, 0.5593], ["C", "4e", 0.1792, 0.1344, 0.2504], ["C", "4e", 0.2076, 0.6407, 0.4779], ["C", "4e", 0.2402, 0.7164, 0.4566], ["C", "4e", 0.2593, 0.0463, 0.6656], ["C", "4e", 0.3953, 0.6067, 0.6058], ["C", "4e", 0.4439, 0.0783, 0.7866], ["H", "4e", 0.0386, 0.0451, 0.1166], ["H", "4e", 0.0816, 0.7017, 0.8136], ["H", "4e", 0.3305, 0.1059, 0.3255], ["H", "4e", 0.3807, 0.7463, 0.5277], ["N", "4e", 0.1507, 0.2067, 0.2734]]}}, "values": {"formation_energy_eV_per_atom": 0.35, "energy_above_hull_meV_per_atom": 477, "cohesive_energy_eV_per_atom": 5.62, "band_gap_eV": 2.09, "gap_is_direct": false, "least_direct_gap_eV": 2.1, "density_g_per_cm3": 1.35, "volume_Å3_per_atom": 11.11, "magnetic_order": "none", "covalent_groups_of_non_metals_per_formula_unit": {"C18H8N2": 1}, "dimensions_of_bonding": 0, "is_polar": false, "nearest_neighbours_Å": {"C–H": 1.08, "C–C": 1.22, "C–N": 1.34}, "neighbours": {"C1 and C6": "1 H at 1.08 Å and 2 C at 1.38 to 1.40 Å (C–C–C 118°)", "C2 and C4": "1 H at 1.09 Å, 1 N at 1.34 Å and 1 C at 1.38 to 1.39 Å (N–C–C 124°)", "C3, C7 and C9": "2 C at 1.22 to 1.33 Å (179 to 180° apart)", "C5": "3 C (2 at 1.40 and 1 at 1.41 Å)", "C8": "2 C at 1.22 and 1.41 Å (179° apart)", "H1, H2, H3 and H4": "1 C at 1.08 to 1.09 Å", "N": "2 C at 1.34 Å (117° apart)"}, "lowest_mixture_of_other_formulas": [{"formula": "C", "share_of_atoms": 0.625}, {"formula": "NH3", "space_group": "P2_13", "share_of_atoms": 0.286, "formation_energy_eV_per_atom": -0.365, "structure_is_from": "the Materials Project"}, {"formula": "CH4", "space_group": "I-43m", "share_of_atoms": 0.089, "formation_energy_eV_per_atom": -0.258, "structure_is_from": "the Materials Project"}], "energy_above_that_mixture_meV_per_atom": 477}, "measured": ["Measured at 120 K: a = 3.769 Å, b = 18.064 Å, c = 9.757 Å and β = 102.49° (Journal of the American Chemical Society, 2009; COD 4105245). The relaxed volume is 4.1% smaller. In the measured cell, the relaxed fractional coordinates put every atom but H within 0.08 Å of its measured place, and every H within 0.22 Å. A measured place of H is often rough, above all where it was found with X-rays, which hardly see H and put it too near the atom that it is bonded to."], "notes_on_the_results": {"notes": ["DFT reaches this structure both by itself and after a learned potential has taken the relaxation's first steps. No distortion of lower symmetry was looked for, except any that an order of spins or orbitals brings, so the crystal may be unstable against one.", "The strongest bonds, judged by their lengths, form separate C₁₈H₈N₂ groups, and the shortest contact between those is H–N at 2.30 Å. Between atoms other than H it is C–N at 3.35 Å.", "No moments survive from a start with parallel spins.", "The band gap is indirect, from a point near k = (0.12, 0, 0.26) to the zone-boundary point k = (0.5, 0, 0). The least direct gap lies at the zone-boundary point k = (0, 0.5, 0.5). Here k is in the reciprocal axes of the conventional cell."]}, "run_times": {"relaxation_and_ground_state": ["The learned potential PET-MAD, first guess at the structure, which DFT may not use (56 atoms): 20 s on 4 vCPUs (Intel Xeon).", "r²SCAN+rVV10 single point, 2 runs (56 atoms, spin-polarised): 12 s (16 k-points) and 14 s (12 k-points) on 16 vCPUs (AMD EPYC).", "r²SCAN+rVV10 relaxation, 5 runs (56 atoms): from 10 s (16 k-points, 2 steps) to 26 s (12 k-points, 13 steps) on 16 vCPUs (AMD EPYC), summing to 85 s.", "r²SCAN+rVV10 single point with band energies, 3 runs (56 atoms, 16 k-points): from 9 s (bands at 10 k-points) to 16 s (bands at 47 k-points) on 16 vCPUs (AMD EPYC), summing to 40 s.", "Together these used 42 vCPU-minutes."]}}